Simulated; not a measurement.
{"formula": "Nb3Cu2N", "space_group": "P4_132", "property": "relaxed structure and formation energy", "method": {"name": "r²SCAN", "program": "dft", "known_error": "On alloys and other crystals with few anions or none in our tests, it missed measured formation enthalpies by 0.05 eV per atom and volumes by 1.5% on average. Its competing phases and elements may have used any of our builds. Put on one zero, their energies agreed within 0.13 meV per atom in nine of ten, but about one magnetic run in fifty ended in another state."}, "notes": ["A learned potential took the relaxation's first steps, and DFT finished it. No distortion of lower symmetry was looked for, except any that an order of spins or orbitals brings, so the crystal may be unstable against one.", "The hull is built from a list of measured and predicted phases of these elements, in the same method. Most of those were relaxed by a learned potential and then loosely by DFT, which in a few left the potential's cell as it was.", "In our tests the cohesive energies of 22 transition metals missed by 0.4 eV per atom on average, and a compound carries its elements' errors in proportion.", "The states at the Fermi level are averaged over about 0.1 eV.", "The formation energy is relative to bcc Nb, fcc Cu and N₂ molecules.", "Our list of phases has no other structure of this formula, so none was compared."], "values": {"formation_energy_eV_per_atom": -0.505, "energy_above_hull_meV_per_atom": 43, "cohesive_energy_eV_per_atom": 5.82, "band_gap_eV": 0.0, "states_at_fermi_level_per_eV_per_atom": 0.73, "unenhanced_sommerfeld_coefficient_mJ_per_K2_per_mol_of_atoms": 1.71, "density_g_per_cm3": 8.53, "volume_Å3_per_atom": 13.62, "magnetic_order": "none", "dimensions_of_bonding": 3, "is_polar": false, "nearest_neighbours_Å": {"Nb–N": 2.15, "Cu–Cu": 2.54}, "neighbours": {"Nb": "2 N at 2.15 Å (157° apart), 6 Cu (2 at 2.83, 2 at 2.87 and 2 at 2.95 Å) and 6 Nb (2 at 2.84 and 4 at 2.92 Å)", "Cu": "3 Cu at 2.54 Å and 9 Nb (3 at 2.83, 3 at 2.87 and 3 at 2.95 Å)", "N": "6 Nb at 2.15 Å"}, "lowest_mixture_of_other_formulas": [{"formula": "Nb4Cu2N", "space_group": "Fd-3m", "share_of_atoms": 0.583, "formation_energy_eV_per_atom": -0.488, "structure_is_by_analogy": true}, {"formula": "Nb2N", "space_group": "P-31m", "share_of_atoms": 0.25, "formation_energy_eV_per_atom": -1.052, "structure_is_from": "the Materials Project"}, {"formula": "Cu", "share_of_atoms": 0.167}], "energy_above_that_mixture_meV_per_atom": 43}, "structure": {"cell": {"a": 6.889}, "sites": [["Nb", "12d", 0.125, 0.2069, 0.4569], ["Cu", "8c", 0.0721, 0.0721, 0.0721], ["N", "4a", 0.375, 0.375, 0.375]], "relaxed_in": "r²SCAN", "before_relaxation": {"source": "a calculated one from the Alexandria database", "space_group": "P4_132", "cell": {"a": 6.943}, "sites": [["Nb", "12d", 0.125, 0.2068, 0.4568], ["Cu", "8c", 0.0715, 0.0715, 0.0715], ["N", "4a", 0.375, 0.375, 0.375]]}}, "notes_on_the_results": {"notes": ["No lower state came from starting with parallel or opposed spins. The first, coarse run had moments, which died in the relaxation."]}, "run_times": {"relaxation_and_ground_state": ["The learned potential PET-MAD, first guess at the structure, which DFT may not use (24 atoms): 10 s on 4 vCPUs (Intel Xeon).", "r²SCAN single point, 7 runs (24 atoms): from 16 s (5×5×5 k-mesh, light settings) to 45 s (7×7×7 k-mesh) on 4 vCPUs (Intel Xeon), summing to 3.3 min.", "r²SCAN single point, 6 runs (spin-polarised, light settings): from 15 s (24 atoms, 5×5×5 k-mesh) to 2.3 min (48 atoms, 64 k-points) on 16 vCPUs, summing to 4.8 min.", "r²SCAN relaxation, 2 runs (24 atoms, 128 k-points, spin-polarised, 4 steps): 21 to 36 s each on 16 vCPUs (Intel Xeon).", "r²SCAN single point with band energies (24 atoms, 128 k-points, bands at 48 k-points): 18 s on 16 vCPUs (Intel Xeon).", "Together these used 1.8 vCPU-hours."]}}